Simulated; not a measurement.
{"formula": "Sc3FeB7", "space_group": "Cmcm", "property": "orbital make-up of the electronic states", "method": {"name": "r²SCAN, with Löwdin's projections of the states", "program": "our DFT code", "known_error": "In our tests on 61 crystals, our DFT code and VASP agreed within 0.05 eV on a centre and 1 point on a share nine times in ten, but another choice of orbitals often changes a share by 10 to 60% of itself, and typically moves a centre by 0.1 eV, or by 0.3 for an early metal's d and 0.7 for a metal's p."}, "notes": ["Our DFT code projects the states on free atoms' orbitals, made orthogonal by Löwdin's method, and our own script averages over energy, so counts and shares are approximate.", "A shell's centre is the mean energy of the middle 80% of its filled states, over all its element's atoms, and its marks are the means around their 10% and 90% points. Its count includes its share of the bonds, so a formally empty shell has one too.", "Energies are from the Fermi level, and states are counted down to −12 eV, or −17 for Sc 3d and B 2p. A shell may have gaps between its marks, so its centre is a mean and needn't be a level. Weight in a distant band can pull a mark far out, and the centre too.", "Densities of states are of both spins, and are converged to about 5%, except beside narrow peaks and in dips. Those at the Fermi level are averaged over about 0.1 eV, so beside a steep edge they take in its tail.", "The rest of the states lies in shells that aren't named, such as most elements' outer s, or in no orbital, as between the atoms. Most metals' empty p shells aren't projected on, so their neighbours' counts and shares take in part of that weight.", "The d shell of Sc is wide enough to take in part of the neighbours' states, so its weight in the filled states and at the Fermi level can be too high.", "The remaining notes are on the crystal's structure and ground state.", "r²SCAN puts the magnetic metals Cr, Fe and Co too low in energy beside many of their compounds, so one that has been made can seem unstable, most of all where that element is among its competing phases."], "caution": "The crystal's structure or ground state is in some doubt; see the notes after the results.", "structure": {"cell": {"a": 3.237, "b": 14.8, "c": 8.909}, "sites": [["Sc", "4c", 0, 0.2451, 0.25], ["Sc", "8f", 0, 0.1059, 0.5573], ["Fe", "4c", 0, 0.0513, 0.25], ["B", "4c", 0, 0.4488, 0.25], ["B", "8f", 0, 0.2721, 0.5331], ["B", "8f", 0, 0.3689, 0.652], ["B", "8f", 0, 0.4821, 0.5962]], "relaxed_in": "r²SCAN", "starting_structure": "a calculated one from the Alexandria database"}, "values": {"filled_shells": {"Sc 3d": {"electrons_per_atom": 1.8, "centre_eV": -2.94, "lower_mark_eV": -8.1, "upper_mark_eV": -0.5}, "Fe 3d": {"electrons_per_atom": 6.8, "centre_eV": -2.43, "lower_mark_eV": -5.3, "upper_mark_eV": -1.0}, "B 2p": {"electrons_per_atom": 2.6, "centre_eV": -4.42, "lower_mark_eV": -9.2, "upper_mark_eV": -1.7}}, "states_at_the_fermi_level_per_eV_per_atom": 0.24, "mean_states_per_eV_per_atom_in_ranges_from_the_fermi_level": {"−1.5 to 0 eV": 0.3, "−0.3 to 0 eV": 0.22, "0 to 0.3 eV": 0.28, "0 to 1.5 eV": 0.31}, "shares_at_the_fermi_level_percent": {"Sc 3d": 54, "Fe 3d": 23, "B 2p": 18, "the rest": 5}, "states_at_the_fermi_level_per_eV_per_atom_of_its_element": {"Sc 3d": 0.48, "Fe 3d": 0.61, "B 2p": 0.069}}, "ground_state": {"method": "r²SCAN", "program": "our DFT code", "energy_above_hull_meV_per_atom": 15, "magnetic_order": "ferromagnetic"}, "notes_on_the_results": {"notes": ["Within 1.5 eV of the Fermi level the density of states, per eV and atom and averaged over about 0.1 eV, is highest (0.53) at −1.35 eV. Within 1.5 eV of the Fermi level it is lowest (0.15) at −0.50 eV.", "The remaining notes are on the crystal's structure and ground state.", "DFT often gives a metal weak moments that the real one lacks, so this one's may not be real."]}, "run_times": {"this_property": ["Our DFT code, r²SCAN single point with density of states (22 atoms, 484 k-points, 3,528-point k-mesh for the density of states, spin-polarised): 3.3 min on 16 vCPUs (AMD EPYC)."]}}